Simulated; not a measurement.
{"formula": "AlAsO4", "space_group": "I-4", "property": "surface energy and band edges", "of": {"face": "(1 1 0)", "terminations": ["half a plane of O, with As at 0.41 Å beneath it as cut", "half a plane of O, with O at 0.91 Å and Al at 1.39 Å beneath it as cut"]}, "method": {"name": "r²SCAN on a slab", "program": "dft"}, "notes": ["The cut leaves half of one plane on each side, and a face that ends in a whole plane can have very different values.", "The cut breaks 5.5 As–O (1.67 Å) and 1.8 Al–O (1.75 Å) bonds per nm², for the two new faces together.", "The slab's two sides differ, so its energy and stress are their means, and any pair of numbers is in the order of the terminations.", "The slab is bare and stoichiometric. A learned potential (PET-OMat) chose its cut.", "The remaining notes are on the crystal's structure and ground state.", "A real form can lie above another if it is made at high pressure or temperature. DFT can also misrank two forms, as r²SCAN puts rutile above anatase, and hcp Co above bcc.", "The gap in r²SCAN is typically 20 to 30% too narrow, by our tests."], "caution": "Some of these results are doubtful; see the notes after them.", "structure": {"cell": {"a": 5.088, "c": 7.556}, "sites": [["Al", "2a", 0, 0, 0], ["As", "2c", 0, 0.5, 0.25], ["O", "8g", 0.1268, 0.2587, 0.126]], "relaxed_in": "r²SCAN", "starting_structure": "a calculated one from the Materials Project", "slab": {"atoms": 72, "thickness_A": 21.6, "surface_cell": {"a": 7.2, "b": 7.56, "gamma": 90.0}}}, "values": {"mean_surface_energy_J_per_m2": null, "ionisation_energy_eV": null, "electron_affinity_eV": null}, "ground_state": {"method": "r²SCAN", "program": "dft", "energy_above_hull_meV_per_atom": 13, "magnetic_order": "none"}, "notes_on_the_results": {"notes": ["As cut, the slab has an electric field inside, from a polar cut or from charge that passes between its sides, and it wasn't relaxed. Another termination of this face needn't have one. Such a field tilts a slab's levels, and makes its energy depend on its thickness. So its figures are unreliable, and none is given as a value.", "The remaining notes are on the crystal's structure and ground state.", "The crystal lies 13 meV per atom above another structure of this formula, a measured one (COD 9008401) in space group P3_221."], "on_the_method": {"known_error": "None applies, since it gives no value."}}, "run_times": {"this_property": ["The learned potential PET-OMat, first guess at the structure, which DFT may not use (6 atoms): 9 s on 4 vCPUs (AMD EPYC).", "The learned potential PET-OMat, screening and relaxations of candidate slabs, 4 runs (at most 128 atoms): from 81 s (1 face) to 6.6 min (12 faces) on 16 vCPUs, summing to 12 min.", "r²SCAN relaxation in a fixed cell, 4 runs (12 k-points, cell with vacuum): from 14 s (30 atoms, 5 steps) to 30 s (42 atoms, 6 steps) on 16 vCPUs (AMD EPYC), summing to 96 s.", "r²SCAN single point, 7 runs: from 7 s (6 atoms, 120 k-points) to 27 s (30 atoms, 12 k-points, cell with vacuum) on 4 vCPUs (AMD EPYC), summing to 96 s.", "r²SCAN single point, 13 runs: from 12 s (30 atoms, 12 k-points, cell with vacuum) to 6.0 min (72 atoms, 77 k-points, cell with vacuum) on 16 vCPUs (AMD EPYC), summing to 16 min.", "r²SCAN single point with band energies, 2 runs (42 atoms, 12 k-points, cell with vacuum): 45 s (bands at 22 k-points) and 45 s (bands at 29 k-points) on 16 vCPUs (AMD EPYC).", "r²SCAN single point with band energies (6 atoms, 4×4×4 k-mesh, bands at 1 k-point): 5 s on 4 vCPUs (AMD EPYC).", "HSE06 single point (6 atoms, 4×4×4 k-mesh): 7 s on 16 vCPUs (AMD EPYC).", "HSE06 single point, 2 runs (30 atoms, 6 k-points, cell with vacuum): 37 to 39 s each on 16 vCPUs (AMD EPYC).", "Together these used 8.6 vCPU-hours.", "These runs were for 5 cuts of its faces together."]}}